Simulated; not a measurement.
{"formula": "CaSO4", "space_group": "I4_1/amd", "property": "band gap under pressure", "method": {"name": "r²SCAN, from cells of slightly less and more volume with the shape and atoms relaxed, at 0 K", "program": "dft", "known_error": "In our tests of r²SCAN on nine mostly stiff crystals without moments, the gap's dE/d ln V was on average 1.0 eV from the measured one and its dE/dP 7 meV per GPa, though a soft crystal's error per GPa can be many times that."}, "notes": ["The remaining notes are on the crystal's structure and ground state.", "The gap in r²SCAN is typically 20 to 30% too narrow, by our tests."], "structure": {"origin_choice": 2, "cell": {"a": 6.999, "c": 6.06}, "sites": [["Ca", "4a", 0, 0.75, 0.125], ["S", "4b", 0, 0.25, 0.375], ["O", "16h", 0, 0.0812, 0.2279]], "relaxed_in": "r²SCAN", "starting_structure": "a calculated one from the Alexandria database"}, "values": {"gap_slope_with_pressure_meV_per_GPa": 82.0, "gap_slope_with_log_volume_eV": -6.38, "least_direct_gap_slope_with_log_volume_eV": -6.38, "hydrostatic_bulk_modulus_GPa": 77.8}, "measured": ["Measured on CaSO4 (anhydrite, Cmcm): bulk modulus 56.1 GPa (isotropic polycrystal average).", "Measured on CaSO4 (anhydrite, Cmcm): bulk modulus 54.38 GPa (298 K).", "Measured on CaSO4 (anhydrite, Cmcm): bulk modulus 54 GPa."], "ground_state": {"method": "r²SCAN", "program": "dft", "energy_above_hull_meV_per_atom": 16, "band_gap_eV": 6.79, "magnetic_order": "none"}, "notes_on_the_results": {"notes": ["With 2% less and more volume (steps of 0.02 in ln V), and the shape and atoms relaxed, the pressure changes by +1.65 and −1.46 GPa, which is a bulk modulus of 77.8 GPa. Each 1% of volume changes a by 0.43% and c by 0.14%.", "The r²SCAN gap changes by +129 meV when squeezed and by −126 meV when stretched, so dE/d ln V is −6.38 eV and dE/dP is 82.0 meV per GPa.", "The gap stays direct, so the least direct gap has nearly the same slope.", "The remaining notes are on the crystal's structure and ground state.", "The crystal lies 16 meV per atom above another structure of this formula, a measured one (COD 9017811) in space group Cmcm."]}, "run_times": {"this_property": ["r²SCAN relaxation in a fixed cell, 5 runs (12 atoms, 256 k-points): from 7 s (1 step) to 12 s (3 steps) on 16 vCPUs (Intel Xeon), summing to 46 s.", "r²SCAN single point with band energies, 3 runs (12 atoms, 4×4×4 k-mesh, bands at 38 k-points): 11 to 12 s each on 4 vCPUs (Intel Xeon), summing to 34 s.", "Together these used 15 vCPU-minutes."]}}